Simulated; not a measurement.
{"formula": "C4H2Cl2N2", "space_group": "P2_1/c", "property": "refractive index and optical absorption", "method": {"name": "r²SCAN+rVV10 by independent particles, moved to HSE06's gap, without excitons, local fields, phonons or spin–orbit coupling", "program": "dft", "known_error": "In our tests on three crystals of molecules or rare-gas atoms the refractive index was 6 to 9% too high, partly because their relaxed cells are denser than the measured ones."}, "notes": ["Local fields, which are strong in a molecule or a molecular ion, would lower the index most along its bonds, and can halve the birefringence.", "The onsets rest on HSE06's gap, which is too narrow in such crystals, and leave out excitons, which lower a real edge and so take back much of that error, or reverse it. In our two tests, that gap lay 0.3 and 0.4 eV above the measured edge of absorption.", "Coordinates of k are in the reciprocal axes of the conventional cell.", "The remaining notes are on the crystal's structure and ground state.", "In a crystal of molecules, the gap in r²SCAN+rVV10 was typically 35 to 45% narrower than by G₀W₀ in our tests."], "structure": {"cell": {"a": 7.415, "b": 10.594, "c": 6.897, "beta": 90.76}, "sites": [["C", "4e", 0.0429, 0.1463, 0.2502], ["C", "4e", 0.1012, 0.0252, 0.2949], ["C", "4e", 0.2713, 0.0174, 0.3801], ["C", "4e", 0.3016, 0.2276, 0.3621], ["H", "4e", 0.0186, 0.5574, 0.767], ["H", "4e", 0.3295, 0.5722, 0.9242], ["N", "4e", 0.1409, 0.2511, 0.782], ["N", "4e", 0.3742, 0.1192, 0.4141], ["Cl", "4e", 0.1691, 0.6692, 0.3501], ["Cl", "4e", 0.431, 0.139, 0.9062]], "relaxed_in": "r²SCAN+rVV10", "starting_structure": "a measured one from the Crystallography Open Database"}, "values": {"refractive_index_at_long_wavelengths": 1.78, "electronic_permittivity": 3.18, "refractive_index_at_589_nm": 1.82, "refractive_index_at_589_nm_by_polarisation": {"at 23° from c": 1.53, "along b": 1.9, "at 24° from a": 2.0}, "birefringence_at_long_wavelengths": 0.432, "birefringence_at_589_nm": 0.474, "abbe_number": 28, "onset_of_direct_absorption_at_1_per_μm_eV": 4.98, "onset_above_band_gap_eV": 0.09, "onset_of_direct_absorption_at_10_per_μm_eV": 5.14, "direct_absorption_at_589_nm_per_μm": 0, "efficiency_of_an_ideal_solar_cell_0.5_μm_thick_by_direct_absorption_percent": 0.0}, "ground_state": {"method": "r²SCAN+rVV10", "program": "dft", "energy_above_hull_meV_per_atom": 240, "magnetic_order": "none"}, "notes_on_the_results": {"notes": ["Every transition is moved up by 0.96 eV, which makes the least direct gap 4.89 eV, as in HSE06. That is also its band gap.", "The transition across r²SCAN+rVV10's least direct gap, at a point near k = (0.08, 0, −0.33), is weak: its Kane energy 2|p|²/m is 0.02 eV, as a mean over polarisations. The first transition at that point whose mean Kane energy is 1 eV or more lies 0.64 eV higher.", "The polarisations' onsets lie close together: their spread, from where one reaches 1 per μm to where all do, is 0.07 eV.", "Up to 12 eV, the mean ε₂, smoothed by 0.1 eV, has 6 peaks, of which the lowest in energy and the most prominent are 5.5 at 5.6 eV, 3.2 at 6.3 eV, 3.1 at 6.8 eV and 3.6 at 11.5 eV.", "The remaining notes are on the crystal's structure and ground state.", "Its volume ends 7% smaller than in the measured structure from which it began. The calculation leaves out thermal and zero-point expansion."]}, "run_times": {"this_property": ["HSE06 single point with band energies (40 atoms, 12 k-points, bands at 9 k-points): 32 s on 16 vCPUs (AMD EPYC).", "r²SCAN+rVV10 single point with independent-particle optics (40 atoms, 36 k-points, 18-point k-mesh for the optics, 201 bands, k·p interpolation between the k-points): 29 s on 16 vCPUs (AMD EPYC).", "r²SCAN+rVV10 single point with independent-particle optics (40 atoms, 36 k-points, 1 k-point for the optics, 68 empty bands): 23 s on 16 vCPUs (AMD EPYC).", "Together these used 22 vCPU-minutes."]}}